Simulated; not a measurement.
{"material": "amorphous SiO₂/largely crystalline HfO₂ with an oxide layer of 50% Be and 50% Ga", "family": "dipole layers between amorphous silica and largely crystalline hafnia", "design": {"dopant": "Be", "codopant": "Ga", "share": 50}, "added_cations_1e14_per_cm2": {"Be": 3.63, "Ga": 3.63}, "method": "Learned potentials made this structure. NEP89 quenched the two films, and PET-MAD relaxed them, and then, with every mass set to 25 u, melted the middle of the stack at 5000 K, held it at 3200 K for 4.5 ps, cooled it to 1400 K in 9 ps and then to 100 K, and relaxed it. r²SCAN at 500 eV (PAW, Γ point, dipole correction) then relaxed it for up to 12 steps, towards 0.12 eV/Å. Atoms tagged 0 stayed where the potentials put them, and those tagged 2 moved as one body. The undoped stacks' and crystalline oxides' values were calculated beforehand in the DFT code, with the same PAW files. A threshold shift is the vacuum step of a blank, which is the same stack with a layer of HfO₂, less this stack's.", "check_against_measurements": "This method missed its check: for six elements, differences between mean shifts were 0.32 V off, where 0.25 was allowed and predicting no change gives 0.44. That supports a large change's direction, and not its size. The other quantities are unchecked. No measured shift was compared for Be. No measured shift was compared for Ga.", "limits": "There is no silicon channel, gate metal or fixed charge, and the layer was put at the interface by hand. The potentials have no explicit long-range electrostatics. PET-MAD's energies favour large dipoles more than r²SCAN's do, so it probably exaggerates differences between layers. The slab's free faces can set its gap. The melt's height is fixed by an assumed volume for each oxide, which the added thickness mostly repeats.", "note": "This is one small glass. Its step scatters from glass to glass by 0.6 to 1.2 V, depending on the layer, so only the mean of many is a prediction. A state's shares are as the DFT code divides it among the atoms, and another division would give other shares.", "zero_of_the_shifts": "The blank only adds HfO₂ to HfO₂, which should shift nothing, yet its vacuum step lies 0.26 ± 0.05 V from that of the stack with no layer, for an unknown cause. So the zero of these shifts is unsure by about that much, and those from the blank were mostly more negative than the measured ones.", "threshold_shift_of_all_cells_V": {"mean": 0.03, "standard_error": 0.076, "cells": 126, "mean_from_the_stack_with_no_layer": 0.293}, "r2SCAN": {"vacuum_step_hafnia_less_silica_eV": -0.621, "slab_gap_eV": 4.458, "highest_filled_state_shares": {"O": 0.95, "Si": 0.0, "Hf": 0.03, "Ga": 0.01, "Be": 0.01}, "lowest_empty_state_shares": {"O": 0.48, "Si": 0.03, "Hf": 0.4, "Ga": 0.08, "Be": 0.01}, "threshold_shift_V": -0.762, "largest_force_left_eV_per_angstrom": 0.116, "dopants": {"Be": {"effective_coordination_number": 2.94, "oxygen_bond_angstrom": 1.539, "share_of_its_oxygens_on_Si": 0.33, "share_of_its_oxygens_on_Hf": 0.67}, "Ga": {"effective_coordination_number": 4.16, "oxygen_bond_angstrom": 1.868, "share_of_its_oxygens_on_Si": 0.07, "share_of_its_oxygens_on_Hf": 0.79}}, "Si_O_Si_bridges": 45, "oxygens_on_one_Si": 6, "O_O_bonds": 0}, "structure_from_the_learned_potentials": {"cell_angstrom": [10.5, 10.5, 28.0], "elements": "O O O O O O O O Si O Si O O O Si O Si O O Si O Si O O Si Si Si O O O Si O O O Si O Si O O O Si O O O O O O O O Si Si Si Si O Si O O O O Si O O Si O Si O Si O O O Si Si Hf O O Hf Hf O O O O Hf O O O O O Hf O Hf O O O O Hf O O Hf O Hf O Hf O O O O O O Hf O O O O Hf Hf Hf O Hf O O Hf O O O Hf O Hf O O O Hf Hf O O Hf O Hf O O O Hf O Hf O Ga O Be O O Be O Ga O O Ga O Be O Be Ga O O", "tags": "001010101101101100101000000111100101010101101000101000101111001110101011212122221212212111121121211212122211222212112122112122122122112111121211111111111111111111", "positions_angstrom": [[5.346, 7.885, 5.507], [6.791, 5.822, 5.908], [5.878, 0.484, 10.038], [0.037, 2.566, 6.723], [6.67, 6.736, 12.677], [3.437, 4.273, 8.142], [8.377, 4.557, 12.013], [1.665, 0.792, 5.755], [3.455, 8.867, 11.046], [7.452, 2.483, 10.303], [1.586, 2.216, 6.517], [7.222, 5.023, 9.81], [0.229, 9.44, 10.572], [2.336, 8.826, 7.253], [7.34, 1.01, 9.529], [1.768, 3.495, 9.938], [7.77, 0.373, 6.356], [4.191, 5.452, 5.883], [5.815, 3.993, 11.802], [1.474, 7.513, 7.73], [4.942, 1.365, 12.407], [8.383, 5.905, 6.177], [7.542, 0.557, 7.951], [5.347, 9.317, 7.703], [9.937, 8.491, 5.967], [5.214, 8.133, 8.818], [2.143, 9.734, 5.892], [0.397, 4.249, 12.059], [4.692, 8.414, 12.092], [3.813, 8.28, 9.601], [9.896, 0.288, 11.004], [5.153, 6.782, 7.902], [8.458, 3.424, 8.042], [4.121, 4.589, 15.126], [2.932, 2.97, 8.957], [3.409, 10.467, 10.936], [5.375, 6.476, 6.305], [7.235, 9.204, 12.097], [8.534, 5.994, 7.802], [2.132, 8.147, 11.638], [9.028, 3.075, 6.544], [5.768, 2.924, 14.382], [9.855, 4.44, 9.786], [8.937, 9.77, 6.056], [10.237, 6.806, 11.41], [9.098, 7.178, 5.43], [3.725, 9.862, 5.451], [1.899, 6.135, 6.95], [8.554, 0.169, 10.148], [8.52, 4.809, 8.912], [6.306, 7.957, 11.697], [2.922, 4.879, 6.711], [5.168, 9.394, 6.075], [10.449, 7.977, 7.421], [8.074, 10.067, 13.165], [0.84, 8.941, 5.188], [6.284, 7.923, 10.054], [10.499, 1.807, 10.784], [9.499, 0.091, 12.57], [0.34, 3.42, 10.642], [6.382, 10.398, 5.642], [2.355, 1.893, 7.903], [0.765, 7.893, 10.73], [4.055, 2.313, 9.927], [5.715, 1.424, 13.859], [8.192, 1.866, 5.847], [4.598, 1.096, 10.854], [2.261, 3.598, 5.919], [1.343, 7.288, 9.336], [8.988, 4.465, 5.692], [9.758, 5.421, 12.262], [7.193, 3.942, 11.03], [3.872, 2.485, 22.387], [1.031, 5.871, 17.341], [2.583, 4.238, 22.757], [5.382, 7.782, 17.322], [1.207, 4.237, 21.287], [0.085, 9.487, 20.991], [7.864, 5.98, 20.796], [7.859, 9.482, 20.796], [1.657, 8.898, 17.063], [3.869, 9.485, 22.388], [6.068, 7.76, 15.398], [5.338, 5.986, 20.989], [5.023, 7.735, 22.808], [3.883, 4.368, 18.266], [2.611, 9.485, 20.804], [5.214, 4.018, 16.679], [1.814, 6.208, 14.627], [7.758, 6.927, 14.951], [6.618, 2.477, 17.102], [7.829, 7.734, 22.749], [5.065, 0.46, 15.014], [1.16, 2.67, 17.306], [1.206, 7.738, 21.289], [9.143, 7.65, 19.065], [2.578, 0.735, 22.759], [2.82, 9.448, 18.656], [1.406, 7.724, 19.194], [3.875, 5.985, 22.385], [9.097, 4.215, 18.231], [6.458, 4.237, 21.282], [6.706, 0.786, 19.145], [10.27, 7.738, 22.812], [5.025, 4.236, 22.81], [2.581, 7.738, 22.76], [1.562, 4.251, 19.252], [6.974, 5.142, 14.932], [9.118, 9.485, 22.38], [2.615, 5.989, 20.804], [0.087, 2.487, 20.991], [5.334, 9.487, 20.992], [4.061, 2.286, 16.968], [9.119, 2.486, 22.381], [5.392, 0.743, 17.418], [10.488, 7.644, 17.611], [5.021, 0.736, 22.812], [2.819, 2.502, 18.581], [7.828, 0.738, 22.745], [10.268, 0.736, 22.809], [5.594, 4.871, 13.572], [4.144, 9.565, 16.891], [7.83, 4.238, 22.758], [6.674, 7.756, 19.055], [6.451, 0.737, 21.28], [7.861, 2.494, 20.797], [8.065, 9.524, 18.664], [0.09, 5.988, 20.996], [10.272, 4.235, 22.811], [1.452, 0.64, 18.925], [1.204, 0.737, 21.287], [9.119, 5.984, 22.383], [4.053, 6.226, 13.355], [6.643, 9.571, 17.281], [6.453, 7.737, 21.279], [3.542, 6.8, 16.754], [2.782, 6.089, 18.603], [3.989, 7.787, 18.966], [9.173, 1.059, 18.426], [2.613, 2.483, 20.805], [7.766, 5.989, 18.599], [5.335, 2.487, 20.991], [7.856, 2.572, 18.7], [8.662, 6.669, 16.741], [0.249, 0.99, 17.449], [6.762, 4.239, 19.232], [4.21, 9.725, 15.303], [0.248, 0.67, 15.656], [8.487, 9.062, 14.39], [0.375, 6.607, 14.496], [6.086, 5.828, 17.394], [0.355, 4.23, 17.828], [3.411, 8.688, 14.475], [9.634, 6.032, 13.776], [9.965, 9.611, 15.397], [3.992, 0.699, 18.896], [3.168, 5.578, 14.46], [7.226, 0.847, 13.612], [4.045, 7.732, 13.438], [2.313, 7.759, 15.68], [9.454, 9.362, 17.196], [0.251, 7.909, 15.328]]}, "structure_after_r2SCAN": {"cell_angstrom": [10.5, 10.5, 28.0], "elements": "O O O O O O O O Si O Si O O O Si O Si O O Si O Si O O Si Si Si O O O Si O O O Si O Si O O O Si O O O O O O O O Si Si Si Si O Si O O O O Si O O Si O Si O Si O O O Si Si Hf O O Hf Hf O O O O Hf O O O O O Hf O Hf O O O O Hf O O Hf O Hf O Hf O O O O O O Hf O O O O Hf Hf Hf O Hf O O Hf O O O Hf O Hf O O O Hf Hf O O Hf O Hf O O O Hf O Hf O Ga O Be O O Be O Ga O O Ga O Be O Be Ga O O", "tags": "001010101101101100101000000111100101010101101000101000101111001110101011212122221212212111121121211212122211222212112122112122122122112111121211111111111111111111", "positions_angstrom": [[5.346, 7.885, 5.507], [6.791, 5.822, 5.908], [5.866, 0.465, 10.01], [0.037, 2.566, 6.723], [6.686, 6.837, 12.647], [3.437, 4.273, 8.142], [8.331, 4.577, 11.977], [1.665, 0.792, 5.755], [3.438, 8.874, 11.034], [7.398, 2.492, 10.297], [1.586, 2.216, 6.517], [7.203, 5.026, 9.771], [0.215, 9.466, 10.58], [2.336, 8.826, 7.253], [7.325, 1.019, 9.523], [1.775, 3.492, 9.953], [7.77, 0.373, 6.356], [4.191, 5.452, 5.883], [5.745, 4.069, 11.733], [1.474, 7.513, 7.73], [4.896, 1.373, 12.345], [8.383, 5.905, 6.177], [7.542, 0.557, 7.951], [5.347, 9.317, 7.703], [9.937, 8.491, 5.967], [5.214, 8.133, 8.818], [2.143, 9.734, 5.892], [0.357, 4.29, 12.059], [4.703, 8.5, 12.074], [3.819, 8.25, 9.608], [9.89, 0.321, 11.004], [5.153, 6.782, 7.902], [8.458, 3.424, 8.042], [3.986, 4.68, 15.046], [2.932, 2.97, 8.957], [3.378, 10.47, 10.863], [5.375, 6.476, 6.305], [7.191, 9.328, 12.038], [8.534, 5.994, 7.802], [2.115, 8.166, 11.62], [9.028, 3.075, 6.544], [5.649, 3.022, 14.275], [9.862, 4.454, 9.77], [8.937, 9.77, 6.056], [10.202, 6.832, 11.381], [9.098, 7.178, 5.43], [3.725, 9.862, 5.451], [1.899, 6.135, 6.95], [8.559, 0.208, 10.135], [8.52, 4.809, 8.912], [6.302, 8.05, 11.664], [2.922, 4.879, 6.711], [5.168, 9.394, 6.075], [10.449, 7.977, 7.421], [8.004, 10.179, 13.13], [0.84, 8.941, 5.188], [6.306, 7.954, 10.03], [10.489, 1.84, 10.795], [9.462, 0.141, 12.564], [0.34, 3.447, 10.652], [6.382, 10.398, 5.642], [2.355, 1.893, 7.903], [0.748, 7.915, 10.724], [4.075, 2.317, 9.886], [5.652, 1.519, 13.787], [8.192, 1.866, 5.847], [4.577, 1.083, 10.801], [2.261, 3.598, 5.919], [1.334, 7.304, 9.333], [8.988, 4.465, 5.692], [9.704, 5.454, 12.242], [7.139, 3.964, 11.004], [3.724, 2.679, 22.239], [0.886, 6.053, 17.187], [2.435, 4.432, 22.609], [5.239, 7.969, 17.196], [1.059, 4.431, 21.14], [-0.063, 9.681, 20.843], [7.716, 6.174, 20.649], [7.711, 9.676, 20.648], [1.524, 9.075, 16.915], [3.721, 9.679, 22.24], [5.905, 7.906, 15.225], [5.19, 6.18, 20.842], [4.875, 7.929, 22.66], [3.748, 4.551, 18.181], [2.463, 9.679, 20.657], [5.092, 4.198, 16.616], [1.714, 6.344, 14.496], [7.605, 7.042, 14.829], [6.479, 2.655, 16.971], [7.681, 7.928, 22.601], [4.989, 0.594, 14.953], [1.015, 2.845, 17.168], [1.058, 7.932, 21.141], [9.0, 7.825, 18.935], [2.43, 0.929, 22.611], [2.675, 9.633, 18.522], [1.258, 7.91, 19.049], [3.727, 6.179, 22.237], [8.957, 4.407, 18.098], [6.31, 4.431, 21.134], [6.567, 0.975, 18.998], [10.122, 7.932, 22.664], [4.877, 4.43, 22.662], [2.433, 7.932, 22.613], [1.403, 4.444, 19.099], [6.811, 5.25, 14.898], [8.97, 9.679, 22.232], [2.467, 6.183, 20.656], [-0.061, 2.682, 20.843], [5.186, 9.682, 20.844], [3.925, 2.475, 16.859], [8.971, 2.68, 22.233], [5.253, 0.931, 17.3], [10.348, 7.817, 17.49], [4.873, 0.931, 22.664], [2.669, 2.681, 18.447], [7.68, 0.932, 22.597], [10.12, 0.93, 22.661], [5.477, 4.932, 13.516], [4.001, 9.748, 16.789], [7.682, 4.433, 22.61], [6.534, 7.959, 18.912], [6.303, 0.931, 21.132], [7.713, 2.688, 20.649], [7.918, 9.706, 18.522], [-0.058, 6.182, 20.848], [10.124, 4.429, 22.663], [1.296, 0.82, 18.784], [1.056, 0.931, 21.139], [8.971, 6.178, 22.235], [4.032, 6.38, 13.346], [6.51, 9.748, 17.134], [6.305, 7.931, 21.131], [3.408, 6.957, 16.608], [2.636, 6.267, 18.465], [3.843, 7.966, 18.821], [9.033, 1.254, 18.272], [2.465, 2.677, 20.657], [7.63, 6.176, 18.464], [5.187, 2.682, 20.844], [7.721, 2.762, 18.559], [8.528, 6.835, 16.61], [0.108, 1.166, 17.302], [6.606, 4.421, 19.071], [4.079, 9.9, 15.225], [0.103, 0.84, 15.511], [8.358, 9.166, 14.352], [0.27, 6.716, 14.41], [5.944, 6.04, 17.279], [0.21, 4.411, 17.667], [3.324, 8.862, 14.38], [9.529, 6.09, 13.736], [9.875, 9.753, 15.284], [3.84, 0.885, 18.77], [3.083, 5.733, 14.403], [7.181, 0.978, 13.561], [4.135, 7.876, 13.502], [2.178, 7.927, 15.542], [9.343, 9.549, 17.081], [0.146, 8.057, 15.182]]}, "run_times": ["melt and quench of 2 cells with the learned potential PET-MAD, 64 runs (162 atoms): 2,162 to 5,181 s each on 4 vCPUs (AMD EPYC, Intel Xeon).", "r²SCAN relaxation, 127 runs (162 atoms): 99 to 544 s each on 16 vCPUs (AMD EPYC, Intel Xeon).", "HSE06 single point, 4 runs (162 atoms): 390 to 727 s each on 16 vCPUs (AMD EPYC, Intel Xeon)."]}